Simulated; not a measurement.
{"formula": "KNF6", "space_group": "R-3m", "property": "effective masses", "method": {"name": "r²SCAN without spin–orbit coupling or phonons, as the bare bands' conductivity masses, averaged over each edge's carriers at 300 K", "program": "The DFT code and BoltzTraP2 26.3.1"}, "notes": ["A carrier's mass is the harmonic mean over directions.", "The distance to the next band is the least at one k-point, among the states within 0.1 eV of the edge.", "Coordinates of k are in the reciprocal axes of the conventional cell.", "The remaining notes are on the crystal's structure and ground state.", "The gap of a halide in r²SCAN is typically 25 to 35% too narrow, by our tests."], "caution": "Some of these results are doubtful; see the notes after them.", "structure": {"cell": {"a": 5.112, "c": 13.491}, "sites": [["K", "3a", 0, 0, 0], ["N", "3b", 0, 0, 0.5], ["F", "18h", 0.1442, 0.8558, 0.4333]], "relaxed_in": "r²SCAN", "starting_structure": "a calculated one, made by putting other elements into a structure from the Materials Project or the Crystallography Open Database and relaxing it with the learned potential PET-OMat"}, "values": {"electron_mass_mₑ": 1.6, "electron_masses_by_direction_mₑ": {"in the ab plane": 1.4, "along c": 2.0}, "electron_density_of_states_mass_mₑ": 1.5, "effective_density_of_conduction_states_at_300_K_per_cm3": 4.6e+19, "conduction_bottom_at": "Γ", "distance_to_the_next_conduction_band_eV": 3.75, "hole_mass_mₑ": 6.6, "hole_masses_by_direction_mₑ": {"in the ab plane": 8.4, "along c": 4.6}, "hole_density_of_states_mass_mₑ": 16, "effective_density_of_valence_states_at_300_K_per_cm3": 1.6e+21, "valence_top_at": "zone-boundary point k = (0, 0, 1.5)", "distance_to_the_next_valence_band_eV": 0.0}, "ground_state": {"method": "r²SCAN", "program": "dft", "energy_above_hull_meV_per_atom": 251, "magnetic_order": "none"}, "notes_on_the_results": {"notes": ["Two bands meet at the valence top, to within 5 meV.", "The gap of these bands, 2.39 eV, is well under HSE06's with spin–orbit coupling, 4.32, so their edges may be other states than the real ones, or have other shapes."], "on_the_method": {"known_error": "We have no test on bands as narrow as its holes', whose masses depend strongly on the functional, and whose real carriers often hop as small polarons."}}, "run_times": {"this_property": ["r²SCAN single point with band energies, 3 runs (8 atoms, 108 k-points): from 6 s (bands at 22 k-points) to 15 s (bands at 281 k-points) on 4 vCPUs (Intel Xeon), summing to 29 s.", "r²SCAN single point with band energies, 2 runs (8 atoms, 108 k-points, bands at 320 k-points): 6 to 11 s each on 16 vCPUs (Intel Xeon).", "BoltzTraP2, band interpolation and Boltzmann transport (8 atoms, 4 bands, 328 irreducible k-points): 10 s on 4 vCPUs (AMD EPYC).", "Together these used 7.1 vCPU-minutes."]}}